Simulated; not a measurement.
{"formula": "TlPbFeF6", "space_group": "P3", "property": "magnetic ground state among collinear orders", "method": {"name": "r²SCAN+U (U = 2.5 eV on Fe)", "program": "dft", "known_error": "On oxides and halides with a U in our tests, it told rightly whether a magnet has a net moment or is an antiferromagnet in 158 of 184, missed measured ordered moments by 0.3 μB on average, and gave an order to 10 of 11 that really have none. Its competing phases and elements may have used any of our builds. Put on one zero, their energies agreed within 0.13 meV per atom in nine of ten, but about one magnetic run in fifty ended in another state."}, "notes": ["The moments are spins alone, and a site's is that within a sphere whose radius is about 0.4 of its atom's shortest bond.", "A label such as F1 counts that element's sites, in the structure's order.", "The values with spin–orbit coupling rest on a further run, with no atom moved and the spins started along c. All the others leave it out.", "In our tests on five chlorides and bromides, the gap in r²SCAN with a U was up to 1.5 eV too narrow. We have tested no fluoride, whose gap may be several eV too narrow."], "caution": "Some of these results are doubtful; see the notes after them.", "structure": {"cell": {"a": 5.814, "c": 4.858}, "sites": [["Tl", "1a", 0, 0, 0], ["Pb", "1b", "1/3", "2/3", 0.4955], ["Fe", "1c", "2/3", "1/3", 0.6406], ["F", "3d", 0.3533, 0.2326, 0.4211], ["F", "3d", 0.4686, 0.0013, 0.8486]], "relaxed_in": "r²SCAN+U (U = 2.5 eV on Fe)", "starting_structure": "a calculated one from the Alexandria database"}, "values": {"magnetic_order": "antiferromagnetic", "kind_of_order_is_decided_in_this_method": true, "net_moment_μB_per_formula_unit": 0.0, "site_moments_μB": {"Fe": [4.06, -4.06], "F1": [0.1, -0.1], "F2": [0.08, -0.08]}, "with_spin_orbit": {"sizes_of_spin_moments_μB": {"Fe": 4.06}}, "without_it_on_the_same_k_points": {"sizes_of_spin_moments_μB": {"Fe": 4.07}}, "list_of_orders": [{"order": "the ground state's order (spins opposed in all of the Fe–Fe pairs at 4.86 Å and 2/3 at 5.81 Å)", "energy_meV_per_magnetic_atom": -0.6}, {"order": "spins opposed in none of the Fe–Fe pairs at 4.86 Å and 2/3 at 5.81 Å", "energy_meV_per_magnetic_atom": -0.6}, {"order": "spins opposed in all of the Fe–Fe pairs at 4.86 Å and none at 5.81 Å", "energy_meV_per_magnetic_atom": -0.1}, {"order": "parallel spins", "energy_meV_per_magnetic_atom": 0}]}, "ground_state": {"method": "r²SCAN+U", "program": "dft", "energy_above_hull_meV_per_atom": 31}, "notes_on_the_results": {"notes": ["By their coarse meshes of k-points, the list's energies can be several meV off.", "The lowest orders that were compared lie within 1 meV per magnetic atom of each other, so in this method the crystal would order only below about 10 K, if at all, unless other pairs of spins couple more strongly.", "Spins are opposed in all of the Fe–Fe pairs at 4.86 Å and in 2/3 at 5.81 Å. The spins form alternating (011) layers, 3.5 Å apart.", "This is the lowest state found from nine collinear starts. The list's distances and energies, per Fe, are from rougher runs with fewer k-points, on the structure relaxed from parallel spins. With the full k-points, and relaxed only where that promised a gain, this state lies 0.6 meV per Fe below parallel spins. Relaxing this order promised next to no gain, so its structure is the one to which the parallel start relaxed. The list leaves out the state without moments, which lies at +3228."]}}